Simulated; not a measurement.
{"formula": "Ca3Al3NbSi2O14", "space_group": "P321", "property": "point defect", "of": {"defect": "Ti on Nb's site"}, "method": {"name": "r²SCAN supercell at one k-point, searched from several starting structures in PBEsol, relaxed in VASP, given its energies by single points in our DFT code, corrected for its size, and set against HSE06's band edges", "program": "VASP 6.6.1 for the supercells' structures, with our DFT code for their energies, our DFT code for the band edges and the permittivity, and pydefect 0.10.1 for the correction", "known_error": "Twenty-four acceptors' levels were 0.26 eV from measured ones on average, and mostly too deep, and localised holes were up to 0.8 eV too deep; formation energies were 0.5 eV off for Schottky and Frenkel pairs, nearly all in halides, and a like calculation of neutral oxygen vacancies was 0.8 eV off. All those tests but the oxygen vacancies' had VASP's energies for the supercells, and not our DFT code's. The cells weren't relaxed again in our DFT code, which would usually change the energies only slightly. A capture's relaxation and emission peak are more sensitive to that."}, "notes": ["Charges from +3 to −1 were calculated, in a supercell of 69 atoms whose images lie 9.4 Å apart. There, at one mean-value k-point, away from Γ, VASP relaxed 18 defect structures with PBEsol, and then, with r²SCAN, the best at each charge that the defect held. A relaxation stops, often at its first step in the second functional, once it is predicted to gain under 4 meV more in the first or 8 meV in the second, and that gain is counted. One that runs out of steps may have up to 50 meV left. The size correction (after Kumagai and Oba) uses a static permittivity of 14.0 to 17.0 by axis.", "Only the nearest neighbours are listed, so longer bonds may be left out. In such a compound of Nb, HSE06's gap may be too wide as well as too narrow, and the levels' depths err with it. The edges' error also passes into the formation energies of charged states, and of those with a shallow or localised carrier.", "The remaining notes are on the crystal's structure and ground state.", "In a wide-gap oxide of Ti, V, Nb, Ta, Mo or W, the gap in r²SCAN is typically 0 to 15% below the measured edge of absorption, by our tests."], "caution": "Some of these results are doubtful; see the notes after them.", "structure": {"cell": {"a": 8.011, "c": 4.911}, "sites": [["Ca", "3e", 0.4232, 0, 0], ["Al", "3f", 0.7435, 0, 0.5], ["Nb", "1a", 0, 0, 0], ["Si", "2d", "1/3", "2/3", 0.4558], ["O", "2d", "1/3", "2/3", 0.7812], ["O", "6g", 0.0905, 0.2269, 0.7579], ["O", "6g", 0.155, 0.6835, 0.3197]], "relaxed_in": "r²SCAN", "starting_structure": "a calculated one from the Materials Cloud three-dimensional crystals database, as copied in the data set Massive Atomic Diversity"}, "values": {"host_band_gap_eV": 5.59, "stable_charges": [0, -1], "further_charges_may_be_stable": true, "transition_levels": [{"charges": "0/-1", "above_valence_band_eV": 1.68, "below_conduction_band_eV": 3.92, "kind": "hole localised at the defect"}], "formation_energy_with_fermi_level_at_valence_band_top_eV": {"0": 1.39, "-1": 3.07}, "formation_energy_with_fermi_level_in_mid_gap_eV": 0.27, "growth_for_these_energies": {"favours_the_defect": "most", "chemical_potentials_from_elements_at_0_K_eV": {"Ti": -7.98, "Nb": -7.8}, "in_equilibrium_with": ["the phases into which the crystal would decompose, in its place", "O₂ gas at 1000 K and 1 bar", "solid Ca₂Nb₂O₇ from the Materials Project", "solid CaTiO₃ from the Materials Project"]}, "unpaired_electrons": {"0": 1, "-1": 0}, "capture_of_a_carrier": {"charge_before": 0, "captures": "electron", "zero_phonon_line_eV": 3.92, "relaxation_energy_eV": 1.43, "mean_phonon_energy_meV": 63, "huang_rhys_factor": 22.5, "classical_barrier_to_nonradiative_capture_eV": 1.09, "emission_peak_if_radiative_eV": 2.49, "emission_width_at_300_K_eV": 0.77}}, "ground_state": {"method": "r²SCAN", "program": "our DFT code", "energy_above_hull_meV_per_atom": 17, "magnetic_order": "none"}, "notes_on_the_results": {"notes": ["Aligned by the mean electrostatic potential, HSE06's valence-band top lies 0.77 eV below r²SCAN's, and its conduction-band bottom 0.39 eV above r²SCAN's, whose gap is 4.43 eV with the supercell's settings. Unless it is said below, a deep level stays put while those edges move, so its depth changes by that edge's shift.", "The formation energies and levels are from single points in our DFT code with r²SCAN, at the same k-point, on the structures that VASP relaxed: the perfect cell's and the defect's at charges of +3, +2, +1, 0 and −1, and also as the trapped hole distorts it. The elements' energies are our DFT code's too, as the chemical potentials are. The structures, the spins, the orbitals that decide which states count and the relaxation that follows a capture are VASP's. So are r²SCAN's own gap and band edges above, and the energy by which the perfect crystal traps a carrier, which therefore compares only roughly with the energies here.", "At the level (0/−1) the hole is localised on a single O (one with 1 Al, 1 Ca and 1 Ti neighbours). Its energy is taken from the orbital that it empties, in the distorted cell with that orbital filled, since r²SCAN would spread it out, and moves with the valence-band top from r²SCAN to HSE06. It isn't known whether the defect can turn positive, since no starting structure put a second hole into the first one's distortion.", "At a charge of −1, it has 6 O at 1.97 Å, where Nb had 6 O at 1.98 Å. At a charge of 0 the defect has the localised hole. 74% of its orbital is on one O, with 11% on another O nearby. The first O's bond to Al, of 1.75 Å, lengthens by 0.05 Å, its bond to Ti, of 1.97 Å, lengthens by 0.21 Å, and its bond to Ca, of 2.31 Å, lengthens by 0.09 Å.", "These energies put the crystal 17 meV per atom above its competing phases of other formulas, which is within the functional's error, so it is taken as level with them, which narrows the chemical potentials' range or fixes them.", "At a charge of 0 the defect can capture an electron from the conduction-band bottom, which frees 3.92 eV. The atoms then move, by 2.2 amu^½ Å in mass-weighted distance, and give 1.43 eV to phonons, so the emission peaks at 2.49 eV. Of that relaxation, 0.50 eV is the correction for the cell's size, mostly for the ions' polarisation beyond it. The motion and its forces are only those within the cell. By the forces that set off that motion, the phonons' mean energy is 63 meV, and so the Huang–Rhys factor is 23. That makes the band 0.71 eV wide at half its height in the cold, and 0.77 eV at 300 K. The two states' parabolas cross 1.1 eV up, which is the classical barrier to capture without light. Any error in HSE06's gap passes into these energies. Stiff modes rule the phonons' mean energy, so the Huang–Rhys factor is a lower bound. This isn't the light of a transition within Ti's own d or f shells, which wasn't calculated. The electron is taken from its band's edge, though by this method it first traps itself in this crystal, by 0.92 eV, which would lower the zero-phonon line by as much. In our tests in GaN, this method's emission peaks were 0.15 to 0.9 eV too low.", "Where Ti has a partly filled d or f shell, its levels are less sure, since r²SCAN misplaces such a shell. At a charge of +2, r²SCAN's own state would be stable. It is left out, since this method can't put a further hole's energy on the same footing as the trapped first one's, so the defect may well turn positive.", "These further numbers aren't settled. States at a charge of +3 and +2 aren't counted, since this method can't put a further, loosely held hole on the same footing as the trapped first one. If they are counted, then by r²SCAN's own states, at +3, +2, +1, 0 and −1, without the trapped one, (+3/+2) lies 0.26 eV above the valence-band top, and (+2/0) lies 0.79 eV above the valence-band top.", "By this method a hole also traps itself in the perfect crystal, by 1.19 eV, so no more than the rest of its depth binds it to the defect.", "O₂ is taken as no richer than at 1000 K and 1 bar, and all else is at 0 K. With the Fermi level less than 2.53 eV below the conduction-band bottom its energy is below zero, so it would form until it had pushed the Fermi level back."]}, "run_times": {"this_property": ["Our DFT code, r²SCAN single point (23 atoms, 36 k-points): 12 s on 4 vCPUs (AMD EPYC).", "Our DFT code, HSE06 single point with band energies (23 atoms, 36 k-points, bands at 5 k-points): 79 s on 16 vCPUs (AMD EPYC).", "Our DFT code, r²SCAN single point with band energies (23 atoms, 72 k-points, bands at 4 k-points): 16 s on 4 vCPUs (AMD EPYC).", "Our DFT code, r²SCAN DFPT Γ-point phonons, permittivity and Born charges with their ground state (23 atoms, 36 k-points, further k-points of its own for the field's response): 42 s on 16 vCPUs (AMD EPYC).", "pydefect, finite-size charge corrections, 29 runs: 2 to 4 s each on 4 vCPUs, summing to 83 s.", "Our DFT code, r²SCAN single point, 7 runs (69 atoms, 1 k-point): from 10 s to 1.7 min (spin-polarised, charged cell) on 4 vCPUs (Intel Xeon), summing to 7.4 min.", "Our DFT code, r²SCAN single point with band energies (23 atoms, 72 k-points, bands at 13 k-points): 46 s on 4 vCPUs (Intel Xeon).", "Its runs, timed or not, include those on the perfect crystal, and any on an element, but not those behind its hull of competing phases."]}}